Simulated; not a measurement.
{"formula": "Dy3Ag4Sn4", "space_group": "Immm", "property": "plasma frequency and Fermi velocity", "method": {"name": "r²SCAN", "program": "Our DFT code and BoltzTraP2 26.3.1", "known_error": "In our tests on 28 metals, its plasma frequencies missed the measured ones by 13% in the median and were mostly too high, most of all in the magnets Fe and FeSn, at 1.7 and 2.6 times the measured."}, "notes": ["BoltzTraP2 interpolated the bands from 408 irreducible k-points. The sums over the Fermi surface are at 300 K, without spin–orbit coupling. The plasma frequency is Drude's, unscreened. All electrons are taken to have one mean free path λ, which isn't calculated. Correlations that make electrons heavier are left out.", "The remaining notes are on the crystal's structure and ground state.", "Dy is calculated as trivalent, with its 4f electrons held in the core, so their moment and levels are left out. Its PAW file is pslibrary's, regenerated with an added f projector that was set by agreement with VASP.", "r²SCAN puts grey tin, the reference for Sn, about 0.1 eV per atom too far below white tin, the metal (against the real difference in Mehl et al., arXiv:2010.07168). So a metal's formation energy can be about 0.1 eV too high for each Sn atom, as our fit to measured intermetallics also finds, with a wide scatter. That changes its energy above the hull only where elemental Sn is a competing phase.", "The ground state's values with spin–orbit coupling are our DFT code's without it, plus the changes that VASP finds in r²SCAN, since our DFT code can't add it with our PAW files that hold 4f electrons in the core."], "values": {"plasma_frequency_eV": 2.96, "rms_fermi_velocity_1e5_m_per_s": 6.21, "resistivity_times_mean_free_path_1e-16_ohm_m2": 37.7, "lowest_plasma_frequency_eV": 2.15, "highest_plasma_frequency_eV": 3.68, "resistivity_times_mean_free_path_along_best_axis_1e-16_ohm_m2": 27.0, "resistivity_times_mean_free_path_along_worst_axis_1e-16_ohm_m2": 67.0}, "structure": {"cell": {"a": 4.55, "b": 7.326, "c": 15.206}, "sites": [["Dy", "2a", 0, 0, 0], ["Dy", "4j", 0.5, 0, 0.3713], ["Ag", "8l", 0, 0.3019, 0.3284], ["Sn", "4h", 0, 0.1955, 0.5], ["Sn", "4i", 0, 0, 0.2144]], "relaxed_in": "r²SCAN", "starting_structure": "a calculated one from the Materials Project"}, "ground_state": {"method": "r²SCAN", "program": "our DFT code", "energy_above_hull_meV_per_atom": 9, "magnetic_order_without_4f_moments": "none"}, "notes_on_the_results": {"notes": ["The plasma frequency is 3.68 eV along a, 2.87 along b and 2.15 along c, with a root mean square of 2.96. On their own k-mesh, these sums have 0.20 states per eV and atom at the Fermi level.", "The resistivity times λ is 27.0 × 10⁻¹⁶ Ω m² along a, 36.3 along b and 67.0 along c, with a harmonic mean of 37.7."]}, "run_times": {"this_property": ["Our DFT code, r²SCAN single point with band energies, 5 runs (11 atoms, 192 k-points): from 11 s (bands at 65 k-points) to 27 s (bands at 320 k-points) on 16 vCPUs (AMD EPYC), summing to 94 s.", "BoltzTraP2, band interpolation and Boltzmann transport, 3 runs (11 atoms, 4 bands): from 4 s (65 irreducible k-points) to 4 s (408 irreducible k-points) on 4 vCPUs (Intel Xeon), summing to 12 s.", "Together these used 26 vCPU-minutes."]}}